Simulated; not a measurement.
{"material": "amorphous Hf₇₆Ti₁₃La₁₁ oxide", "nominal_atomic_percent": {"Hf": 25.81, "La": 3.74, "O": 66.04, "Ti": 4.41}, "how_its_cells_were_made": "The learned potential PET-MAD-S 1.6 cooled 6 melts of about 101 atoms (starting temperature 4000 to 4500 K) at 88 to 99 K/ps, with its pressure corrected to DFT's, to 45% of their starting temperature, and then to 300 K in a few ps. VASP, in r²SCAN+rVV10 without spin, then relaxed each glass's atoms and volume at 0 K. Springs kept the hot anions from pairing. So fast a quench leaves more disorder than a real glass has, and the composition may really crystallise or unmix.", "cell": "Number 4 of 6. One cell's values scatter about the glass's.", "atoms_in_the_cell": {"Hf": 26, "La": 4, "O": 66, "Ti": 4}, "structure": {"method": "A learned potential's quench, last relaxed in r²SCAN+rVV10 by our DFT code.", "cubic_cell_side_angstrom": 10.774, "positions_angstrom": {"Hf": [[5.34, 2.91, 2.1], [6.57, 7.44, 4.28], [4.71, 1.74, 6.7], [2.69, 0.62, 4.28], [8.41, 9.31, 2.83], [10.2, 8.75, 8.2], [4.69, 9.79, 8.85], [6.45, 0.72, 4.04], [1.63, 5.94, 6.91], [2.77, 1.23, 1.12], [7.89, 0.72, 10.34], [0.26, 0.82, 9.73], [8.21, 5.5, 2.01], [4.81, 6.08, 1.18], [6.58, 3.97, 4.98], [1.02, 5.93, 2.05], [8.42, 5.88, 6.97], [1.41, 9.26, 1.78], [2.85, 4.16, 4.02], [2.47, 3.91, 9.82], [7.19, 7.85, 9.35], [3.46, 7.76, 4.23], [10.15, 5.85, 10.06], [1.25, 2.56, 6.62], [10.24, 4.5, 4.62], [2.67, 7.37, 9.68]], "La": [[9.82, 1.71, 2.67], [5.43, 9.51, 1.36], [10.67, 8.22, 4.83], [8.95, 1.09, 6.67]], "O": [[8.36, 8.17, 4.67], [8.46, 4.63, 0.12], [6.1, 7.15, 0.1], [9.87, 9.79, 6.54], [9.94, 6.3, 1.22], [1.26, 0.84, 2.78], [2.52, 9.41, 4.98], [1.48, 4.21, 8.08], [9.19, 3.96, 2.91], [4.87, 7.43, 2.74], [3.95, 3.0, 0.41], [6.66, 9.8, 10.03], [8.12, 2.31, 8.85], [6.43, 9.51, 3.56], [1.7, 7.68, 3.06], [8.5, 0.32, 4.15], [3.58, 5.92, 7.87], [7.17, 5.55, 3.78], [9.21, 4.83, 8.51], [1.45, 10.57, 0.28], [6.95, 2.63, 3.37], [1.34, 4.34, 5.59], [6.47, 5.88, 6.14], [10.48, 2.43, 5.28], [1.51, 0.58, 6.01], [10.41, 6.21, 3.61], [3.03, 2.48, 5.47], [7.65, 7.55, 2.23], [10.35, 6.01, 6.22], [9.66, 1.43, 0.3], [4.18, 0.51, 10.5], [3.58, 2.57, 8.48], [6.17, 4.72, 1.46], [1.48, 7.65, 0.54], [4.63, 0.58, 4.95], [1.13, 8.06, 6.75], [6.97, 5.82, 8.58], [0.8, 6.81, 8.79], [3.67, 0.04, 7.35], [1.57, 2.25, 10.57], [3.15, 8.58, 8.12], [5.74, 0.98, 8.4], [5.8, 8.38, 8.09], [5.39, 0.92, 2.3], [8.49, 7.77, 7.52], [7.88, 10.64, 1.44], [6.52, 2.21, 0.16], [3.1, 5.43, 2.33], [4.89, 4.07, 3.81], [3.31, 2.35, 2.82], [1.03, 10.05, 8.5], [1.03, 4.1, 3.09], [9.25, 7.7, 9.86], [2.82, 6.12, 5.13], [1.03, 4.93, 0.1], [9.29, 10.46, 9.12], [0.07, 1.85, 8.04], [10.38, 9.42, 2.63], [3.56, 5.67, 10.4], [5.13, 3.83, 6.53], [6.64, 1.86, 5.85], [8.48, 4.17, 5.73], [5.72, 3.88, 9.05], [3.19, 10.11, 2.39], [5.01, 7.98, 5.34], [3.93, 8.64, 10.51]], "Ti": [[2.14, 9.75, 6.98], [5.01, 2.12, 9.71], [7.63, 3.95, 9.41], [5.3, 5.28, 7.65]]}}, "density": {"method": "The volume that VASP's r²SCAN+rVV10 gave after the learned potential's quench.", "known_error": "It was 4% from the measured density (root mean square) in 45 oxide glasses and dense films.", "g_per_cm3": 8.56}, "thermal_conductivity": {"method": "Calculated by the harmonic theory of Allen and Feldman, in r²SCAN+rVV10 without spin, by our plane-wave PAW DFT code. That relaxed the cell's atoms again at its volume, to 0.003 eV/Å, and found its force constants by perturbation theory, at 500 eV and Γ. They were interpolated to 4×4×4 wavevectors, with the long-ranged forces of the Born charges. A mode's diffusivity sums its couplings to the others by the heat flux, and we gave that sum's delta function a Gaussian's standard deviation of 1.1 meV, which is four spacings of the lower half of the modes. The modes have Bose–Einstein statistics, and the structure is frozen at every temperature. Anharmonicity, the long free paths of sound waves, any electrons' heat and a film's interfaces are left out.", "known_error": "It usually reads low, and it failed its check on films. For about 55 bulk oxide glasses at room temperature, it gave a median 0.8 of the measured value, and 0.65 to 1.1 for eight in ten. About a quarter of those were measured as diffusivities, which we multiplied by our own heat capacities. For 19 oxide and nitride films the median was 0.8 too, but that range was 0.5 to 1.6, and it predicted the changes between one laboratory's films no better than assuming none. In–Zn and In–Ga–Zn oxides read 0.45 to 0.75, and no oxide of Hf or Zr could be checked. Other temperatures are nearly unchecked, and the cold values can be much lower still, as Si₃N₄'s was at 100 K.", "at_300_k_w_per_m_k": 0.848, "along_x_y_and_z_at_300_k_w_per_m_k": [0.858, 0.816, 0.869], "by_temperature_w_per_m_k": {"100 K": 0.416, "150 K": 0.576, "200 K": 0.697, "250 K": 0.785, "300 K": 0.848, "400 K": 0.925, "500 K": 0.968, "600 K": 0.993}}, "dielectric_response": {"method": "Perturbation theory in r²SCAN+rVV10 by our DFT code, on a shifted 2×2×2 mesh, with the ions' part from the harmonic modes at Γ. One soft mode can dominate that part in a cell.", "known_error": "These weren't themselves checked against measurements. In 356 oxide cells both constants were a median 2% above those of a method in VASP, whose static constant erred by about 25% against measured oxides. That one was 1.6 to 1.8 times too high for five of nine films with much La or Zr, and only 0.4 to 0.6 of the four highest measured constants, those of Nb₂O₅, SrTa₂O₆, LaLuO₃ and a bismuth borate.", "electronic_dielectric_constant": 4.52, "static_dielectric_constant": 21.4, "mean_born_charges_e": {"Hf": 5.0, "La": 4.37, "O": -2.52, "Ti": 4.78}}, "run_times": ["r²SCAN+rVV10 relaxation, perturbation theory with a field and Allen–Feldman sums in our DFT code (100 atoms): 781 s on 16 vCPUs (AMD EPYC)."]}